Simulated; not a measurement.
{"formula": "Sr8AuN2", "space_group": "C2/m", "property": "electric field gradients and quadrupole couplings", "method": {"name": "r²SCAN+rVV10", "program": "dft", "known_error": "In our tests on 74 crystals, 83 quadrupole couplings of various elements lay typically 10% from the measured ones, and within 25% four times in five, though small ones can be far off."}, "notes": ["The gradients are for atoms at rest. Vzz is the tensor's principal value of largest size. A coupling is the size of eQVzz/h, for the isotope's tabulated quadrupole moment Q (Stone, IAEA, INDC(NDS)-0833, 2021). A site's number counts its element's sites in the structure's order. The gradients are calculated with harder PAW data than usual, which can change the gradients at elements other than Au by about a tenth.", "Spin–orbit coupling is left out, which can move the gradients at and beside Au. In our tests it moved some heavy elements' by next to nothing, and Bi's in Bi₂Se₃ by over half."], "caution": "Some of these results are doubtful; see the notes after them.", "values": {"sites": {"Sr1": {"Vzz_1e21_V_per_m2": -13.5, "asymmetry": 0.11, "isotope": "87Sr", "quadrupole_coupling_size_MHz": 99.6, "highest_NQR_line_MHz": 16.6}, "Sr2": {"Vzz_1e21_V_per_m2": -12.2, "asymmetry": 0.01, "isotope": "87Sr", "quadrupole_coupling_size_MHz": 90.1, "highest_NQR_line_MHz": 15.0}, "Sr3": {"Vzz_1e21_V_per_m2": -11.5, "asymmetry": 0.15, "isotope": "87Sr", "quadrupole_coupling_size_MHz": 84.6, "highest_NQR_line_MHz": 14.1}, "N": {"Vzz_1e21_V_per_m2": -0.77, "asymmetry": 0.79, "isotope": "14N", "quadrupole_coupling_size_MHz": 0.379, "highest_NQR_line_MHz": 0.36}}}, "structure": {"cell": {"a": 13.478, "b": 10.214, "c": 6.872, "beta": 91.12}, "sites": [["Sr", "4i", 0.1803, 0, 0.2923], ["Sr", "4i", 0.3691, 0, 0.7429], ["Sr", "8j", 0.1197, 0.1901, 0.7489], ["Au", "2a", 0, 0, 0], ["N", "4i", 0.2026, 0, 0.6334]], "relaxed_in": "r²SCAN+rVV10", "starting_structure": "a calculated one from the Alexandria database"}, "ground_state": {"method": "r²SCAN+rVV10", "program": "dft", "energy_above_hull_meV_per_atom": 131, "magnetic_order": "none"}, "notes_on_the_results": {"notes": ["By Löwdin's projections, Au's d orbitals hold 9.71 electrons, and dxy + dx²−y² − (dxz + dyz)/2 − dz² is 0.00, with z along the axis of Vzz. These counts move charge from anions to cations, so they compare only between sites with like neighbours, and to about 0.03 electron. A positive imbalance makes Vzz more positive, but uneven p orbitals, which aren't counted, often outweigh it.", "At Sr1, Sr2, Sr3 and N, a coarser mesh of k-points may change the gradient by up to a quarter, or by 0.04 × 10²¹ V/m² where it is small.", "The remaining notes are on the crystal's structure and ground state.", "The crystal's relaxation moved far from the starting structure."]}, "run_times": {"this_property": ["r²SCAN+rVV10 single point with electric field gradients, 2 runs (11 atoms, 800 eV cutoff): 46 s (192 k-points) and 90 s (420 k-points) on 16 vCPUs.", "r²SCAN+rVV10 single point (11 atoms, 192 k-points): 25 s on 16 vCPUs (AMD EPYC).", "Together these used 43 vCPU-minutes."]}}